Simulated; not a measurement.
{"material": "amorphous SiO₂/largely crystalline HfO₂ with an oxide layer of 75% Gd and 25% Mg", "family": "dipole layers between amorphous silica and largely crystalline hafnia", "design": {"dopant": "Gd", "codopant": "Mg", "share": 25}, "added_cations_1e14_per_cm2": {"Gd": 5.44, "Mg": 1.81}, "method": "Learned potentials made this structure. NEP89 quenched the two films, and PET-MAD relaxed them, and then, with every mass set to 25 u, melted the middle of the stack at 5000 K, held it at 3200 K for 4.5 ps, cooled it to 1400 K in 9 ps and then to 100 K, and relaxed it. r²SCAN in VASP at 420 eV (PAW, Γ point, dipole correction) then relaxed it for up to 12 steps, towards 0.12 eV/Å. Atoms tagged 0 stayed where the potentials put them, and those tagged 2 moved as one body. A threshold shift is the vacuum step of a blank, which is the same stack with a layer of HfO₂, less this stack's. The learned potential is poor for open 4f shells, so it melted Y in place of Gd, and only the DFT relaxation tells the two apart. There Gd is trivalent, with its 4f electrons held in the core, so their levels are left out of the gap. Our DFT code has no PAW file of Eu, Gd or Yb with 4f in the core, so VASP calculated these cells. The undoped ones are our DFT code's.", "check_against_measurements": "This method missed its check: for six elements, differences between mean shifts were 0.32 V off, where 0.25 was allowed and predicting no change gives 0.44. That supports a large change's direction, and not its size. The other quantities are unchecked. Measured with Gd alone, in other stacks: about −0.35 V from a cap of unknown dose, though +0.11 V without the gate's silicon overlayer (Caraveo-Frescas et al., Applied Physics Letters, 2012).", "limits": "There is no silicon channel, gate metal or fixed charge, and the layer was put at the interface by hand. The potentials have no explicit long-range electrostatics. PET-MAD's energies favour large dipoles more than r²SCAN's do, so it probably exaggerates differences between layers. The slab's free faces can set its gap. The melt's height is fixed by an assumed volume for each oxide, which the added thickness mostly repeats.", "note": "This is one small glass. Its step scatters from glass to glass by 0.6 to 1.2 V, depending on the layer, so only the mean of many is a prediction. A state's shares are of its weight inside VASP's PAW spheres, and another division would give other shares.", "zero_of_the_shifts": "The blank only adds HfO₂ to HfO₂, which should shift nothing, yet its vacuum step lies 0.26 ± 0.05 V from that of the stack with no layer, for an unknown cause. So the zero of these shifts is unsure by about that much, and those from the blank were mostly more negative than the measured ones.", "threshold_shift_of_all_cells_V": {"mean": -0.456, "standard_error": 0.075, "cells": 126, "mean_from_the_stack_with_no_layer": -0.186}, "r2SCAN": {"vacuum_step_hafnia_less_silica_eV": -0.705, "slab_gap_eV": 3.945, "highest_filled_state_shares": {"O": 0.89, "Si": 0.0, "Hf": 0.08, "Gd": 0.03, "Mg": 0.0}, "lowest_empty_state_shares": {"O": 0.46, "Si": 0.34, "Hf": 0.02, "Gd": 0.14, "Mg": 0.03}, "threshold_shift_V": -0.246, "largest_force_left_eV_per_angstrom": 0.078, "dopants": {"Gd": {"effective_coordination_number": 5.39, "oxygen_bond_angstrom": 2.279, "share_of_its_oxygens_on_Si": 0.52, "share_of_its_oxygens_on_Hf": 0.48}, "Mg": {"effective_coordination_number": 3.42, "oxygen_bond_angstrom": 1.966, "share_of_its_oxygens_on_Si": 0.86, "share_of_its_oxygens_on_Hf": 0.29}}, "Si_O_Si_bridges": 40, "oxygens_on_one_Si": 16, "O_O_bonds": 0}, "structure_from_the_learned_potentials": {"cell_angstrom": [10.5, 10.5, 29.0], "elements": "O O O O Si O O Si O O O Si O O Si O O Si O O O O O O O O O O Si O Si O Si O O Si O Si O O O O Si O Si O O Si O O Si Si Si O O Si O O O O O Si Si O Si Si O Si Si Si O O O O O O O O O O Hf Hf Hf Hf Hf O Hf O O Hf Hf O O O O O O O O Hf O O O Hf Hf O Hf O O Hf Hf O Hf O O Hf O O O O O O Hf O O Hf Hf Hf O O Hf Hf Hf O Hf O O O O O O O O O Gd Gd Gd O O Gd O O O Mg Gd O O O O O Gd Mg O", "tags": "0100001010110000100011001011011001110111011010101010100011111110001101102121212122212111221212222211221212211112222121111221121121112222111112211111111111111111111", "positions_angstrom": [[1.927, 1.31, 7.862], [2.618, 5.544, 13.991], [3.949, 4.829, 6.09], [0.362, 1.265, 5.741], [1.901, 1.433, 6.229], [4.692, 8.739, 5.606], [6.131, 7.072, 11.91], [2.369, 4.428, 6.22], [1.352, 1.582, 12.265], [0.579, 6.617, 7.664], [0.418, 6.892, 12.088], [3.302, 5.016, 12.631], [9.398, 4.539, 7.441], [5.057, 4.369, 8.291], [8.849, 8.543, 6.286], [2.846, 0.21, 5.714], [9.534, 6.564, 14.377], [0.757, 1.27, 8.978], [10.086, 7.746, 5.565], [2.122, 8.178, 6.085], [9.849, 1.392, 14.01], [8.511, 5.916, 11.429], [7.41, 8.107, 5.653], [7.438, 3.297, 8.667], [6.122, 2.204, 10.32], [5.612, 6.641, 6.9], [4.645, 8.076, 9.944], [9.834, 9.03, 13.01], [5.364, 5.053, 6.86], [10.327, 3.723, 12.262], [5.67, 4.932, 14.451], [6.166, 9.104, 7.724], [8.04, 3.655, 7.19], [7.848, 0.147, 17.767], [0.02, 5.429, 9.778], [8.28, 8.498, 9.333], [9.86, 1.13, 8.173], [0.945, 1.53, 13.84], [6.66, 0.285, 12.116], [0.834, 2.646, 9.928], [2.357, 2.89, 5.667], [7.764, 9.993, 9.861], [7.032, 6.239, 10.855], [6.804, 4.389, 6.379], [1.072, 3.039, 11.505], [1.598, 4.3, 7.676], [4.291, 8.778, 12.652], [5.981, 8.136, 6.417], [7.242, 5.008, 14.146], [1.528, 5.65, 5.466], [6.522, 0.562, 10.529], [9.491, 1.085, 6.586], [6.096, 3.636, 9.45], [8.904, 10.156, 6.134], [3.611, 9.394, 7.912], [0.962, 7.053, 6.147], [4.75, 4.428, 13.199], [9.585, 8.026, 10.279], [7.242, 7.261, 9.599], [0.86, 10.5, 9.926], [6.282, 4.852, 10.51], [5.927, 2.111, 15.375], [4.637, 7.65, 11.52], [8.875, 8.168, 7.86], [4.966, 9.235, 8.803], [0.256, 5.11, 8.179], [3.622, 6.396, 11.779], [9.936, 6.473, 10.877], [3.306, 9.262, 6.313], [10.491, 7.61, 13.583], [5.228, 0.016, 9.726], [8.444, 2.309, 6.366], [2.481, 6.62, 23.472], [2.549, 8.027, 19.258], [2.477, 1.37, 23.475], [6.094, 5.391, 19.811], [5.979, 9.06, 23.531], [2.707, 3.773, 16.49], [4.226, 1.41, 21.521], [4.64, 1.59, 14.454], [9.48, 5.248, 22.001], [4.23, 2.663, 23.105], [0.73, 7.912, 23.103], [5.923, 4.44, 18.034], [7.728, 7.912, 23.102], [2.441, 0.114, 19.862], [0.7, 6.838, 19.239], [0.552, 0.106, 17.74], [7.728, 1.412, 21.52], [0.73, 2.662, 23.104], [0.706, 1.274, 19.418], [2.48, 9.06, 23.534], [7.341, 3.092, 18.371], [0.731, 4.134, 21.715], [0.725, 1.411, 21.519], [2.48, 3.811, 23.532], [9.478, 6.616, 23.473], [7.727, 6.662, 21.518], [4.261, 5.746, 17.954], [2.422, 9.442, 17.734], [5.978, 6.619, 23.473], [9.48, 3.808, 23.526], [2.476, 5.602, 19.932], [2.482, 10.498, 22.006], [9.5, 9.305, 17.634], [5.979, 1.37, 23.475], [5.979, 5.249, 22.002], [6.301, 9.569, 15.012], [0.751, 8.076, 17.56], [7.601, 6.965, 19.31], [4.111, 1.197, 19.26], [7.729, 9.385, 21.715], [5.979, 10.499, 22.005], [9.48, 9.056, 23.526], [5.98, 3.81, 23.53], [7.879, 1.404, 19.363], [4.227, 6.66, 21.516], [6.012, 0.731, 19.854], [2.933, 1.036, 17.4], [9.706, 2.526, 19.11], [4.53, 3.136, 18.663], [4.229, 4.133, 21.715], [4.229, 7.911, 23.103], [9.461, 5.565, 19.782], [2.132, 2.692, 19.429], [7.73, 2.663, 23.103], [6.04, 9.787, 17.073], [2.749, 4.258, 18.431], [4.229, 9.383, 21.716], [7.204, 8.148, 17.464], [2.964, 1.924, 15.656], [4.268, 7.058, 19.517], [9.481, 10.498, 22.003], [0.733, 9.385, 21.716], [2.48, 5.248, 22.002], [7.729, 4.135, 21.714], [5.972, 7.989, 19.757], [0.92, 5.301, 17.832], [5.33, 6.393, 15.057], [7.566, 5.682, 17.519], [1.892, 0.508, 14.675], [9.48, 1.366, 23.476], [0.728, 6.659, 21.518], [3.561, 8.819, 16.246], [3.449, 7.669, 14.492], [9.294, 4.253, 17.967], [1.102, 5.029, 15.491], [5.601, 3.748, 15.707], [9.004, 8.98, 15.731], [8.346, 10.334, 14.159], [2.449, 3.969, 11.732], [1.323, 7.802, 14.435], [9.693, 4.095, 15.814], [5.233, 10.371, 13.432], [8.885, 3.547, 13.91], [9.468, 0.135, 19.91], [9.357, 7.993, 19.196], [1.458, 2.924, 14.548], [5.679, 1.317, 16.747], [7.323, 1.946, 14.611], [7.655, 7.011, 15.547], [0.127, 9.466, 11.247], [4.476, 9.815, 18.37]]}, "structure_after_r2SCAN": {"cell_angstrom": [10.5, 10.5, 29.0], "elements": "O O O O Si O O Si O O O Si O O Si O O Si O O O O O O O O O O Si O Si O Si O O Si O Si O O O O Si O Si O O Si O O Si Si Si O O Si O O O O O Si Si O Si Si O Si Si Si O O O O O O O O O O Hf Hf Hf Hf Hf O Hf O O Hf Hf O O O O O O O O Hf O O O Hf Hf O Hf O O Hf Hf O Hf O O Hf O O O O O O Hf O O Hf Hf Hf O O Hf Hf Hf O Hf O O O O O O O O O Gd Gd Gd O O Gd O O O Mg Gd O O O O O Gd Mg O", "tags": "0100001010110000100011001011011001110111011010101010100011111110001101102121212122212111221212222211221212211112222121111221121121112222111112211111111111111111111", "positions_angstrom": [[1.927, 1.31, 7.862], [2.495, 5.544, 13.742], [3.949, 4.829, 6.09], [0.362, 1.265, 5.741], [1.901, 1.433, 6.229], [4.692, 8.739, 5.606], [6.07, 7.103, 11.88], [2.369, 4.428, 6.22], [1.261, 1.648, 12.063], [0.579, 6.617, 7.664], [0.38, 6.916, 12.049], [3.202, 5.02, 12.41], [9.398, 4.539, 7.441], [5.057, 4.369, 8.291], [8.849, 8.543, 6.286], [2.846, 0.21, 5.714], [9.329, 6.571, 14.199], [0.757, 1.27, 8.978], [10.086, 7.746, 5.565], [2.122, 8.178, 6.085], [9.659, 1.393, 13.656], [8.464, 5.918, 11.411], [7.41, 8.107, 5.653], [7.438, 3.297, 8.667], [6.115, 2.202, 10.301], [5.612, 6.641, 6.9], [4.653, 8.039, 9.859], [9.763, 9.048, 12.904], [5.364, 5.053, 6.86], [10.275, 3.85, 12.083], [5.488, 4.907, 14.223], [6.166, 9.104, 7.724], [8.04, 3.655, 7.19], [7.538, 0.234, 17.378], [-0.003, 5.439, 9.759], [8.251, 8.495, 9.318], [9.86, 1.13, 8.173], [0.763, 1.529, 13.603], [6.593, 0.244, 12.065], [0.734, 2.706, 9.785], [2.357, 2.89, 5.667], [7.74, 9.999, 9.83], [6.987, 6.251, 10.844], [6.804, 4.389, 6.379], [0.994, 3.112, 11.345], [1.598, 4.3, 7.676], [4.133, 8.792, 12.481], [5.981, 8.136, 6.417], [7.041, 5.023, 13.89], [1.528, 5.65, 5.466], [6.501, 0.563, 10.487], [9.491, 1.085, 6.586], [6.09, 3.637, 9.443], [8.904, 10.156, 6.134], [3.611, 9.394, 7.912], [0.962, 7.053, 6.147], [4.614, 4.369, 12.96], [9.547, 8.012, 10.253], [7.214, 7.258, 9.577], [0.881, 10.498, 9.913], [6.264, 4.853, 10.502], [5.693, 2.104, 15.157], [4.574, 7.641, 11.423], [8.875, 8.168, 7.86], [4.966, 9.235, 8.803], [0.256, 5.11, 8.179], [3.568, 6.383, 11.566], [9.896, 6.458, 10.858], [3.306, 9.262, 6.313], [10.34, 7.631, 13.518], [5.193, 0.024, 9.714], [8.444, 2.309, 6.366], [2.159, 6.662, 23.081], [2.23, 8.079, 18.963], [2.154, 1.413, 23.084], [5.776, 5.447, 19.461], [5.656, 9.102, 23.14], [2.51, 3.828, 16.163], [3.904, 1.452, 21.13], [4.451, 1.613, 14.164], [9.157, 5.291, 21.61], [3.907, 2.705, 22.714], [0.408, 7.954, 22.712], [5.608, 4.496, 17.704], [7.405, 7.955, 22.712], [2.097, 0.174, 19.491], [0.398, 6.881, 18.914], [0.23, 0.179, 17.391], [7.406, 1.455, 21.129], [0.407, 2.704, 22.713], [0.382, 1.339, 19.051], [2.157, 9.103, 23.144], [7.002, 3.124, 17.996], [0.408, 4.176, 21.324], [0.403, 1.454, 21.128], [2.157, 3.854, 23.142], [9.155, 6.659, 23.082], [7.404, 6.704, 21.127], [3.958, 5.802, 17.604], [2.1, 9.511, 17.473], [5.655, 6.661, 23.082], [9.157, 3.85, 23.135], [2.172, 5.652, 19.568], [2.159, 10.541, 21.615], [9.18, 9.361, 17.431], [5.656, 1.412, 23.084], [5.656, 5.291, 21.611], [6.026, 9.503, 14.828], [0.434, 8.169, 17.319], [7.295, 7.006, 18.986], [3.798, 1.266, 18.914], [7.406, 9.428, 21.324], [5.657, 10.541, 21.614], [9.157, 9.099, 23.135], [5.657, 3.853, 23.139], [7.553, 1.452, 18.986], [3.904, 6.702, 21.125], [5.704, 0.777, 19.473], [2.622, 1.075, 17.091], [9.351, 2.554, 18.807], [4.222, 3.205, 18.346], [3.906, 4.176, 21.324], [3.906, 7.953, 22.712], [9.163, 5.594, 19.433], [1.784, 2.754, 19.025], [7.407, 2.705, 22.712], [5.71, 9.788, 16.867], [2.454, 4.319, 18.081], [3.907, 9.426, 21.325], [6.997, 8.236, 17.238], [2.767, 1.979, 15.387], [3.947, 7.117, 19.152], [9.158, 10.541, 21.612], [0.41, 9.427, 21.325], [2.157, 5.29, 21.612], [7.406, 4.177, 21.323], [5.649, 8.035, 19.374], [0.647, 5.374, 17.483], [5.115, 6.354, 14.842], [7.247, 5.737, 17.205], [1.723, 0.506, 14.42], [9.157, 1.409, 23.085], [0.406, 6.702, 21.127], [3.381, 8.821, 16.099], [3.309, 7.673, 14.338], [8.987, 4.277, 17.615], [0.843, 5.124, 15.168], [5.384, 3.744, 15.476], [8.789, 8.969, 15.506], [8.142, 10.355, 13.97], [2.382, 4.0, 11.472], [1.137, 7.68, 14.445], [9.456, 4.082, 15.484], [5.039, 10.382, 13.263], [8.669, 3.553, 13.595], [9.14, 0.144, 19.503], [9.057, 8.008, 18.941], [1.226, 2.913, 14.337], [5.295, 1.302, 16.497], [7.123, 1.938, 14.471], [7.39, 7.088, 15.294], [0.135, 9.414, 11.187], [4.13, 9.874, 18.144]]}, "run_times": ["melt and quench of 2 cells with the learned potential PET-MAD, 64 runs (163 atoms): 2,871 to 4,697 s each on 4 vCPUs (AMD EPYC).", "r²SCAN relaxation in VASP, 126 runs (163 atoms): 988 to 4,144 s each on 16 vCPUs (AMD EPYC, Intel Xeon).", "HSE06 single point in VASP, 4 runs (163 atoms): 1,244 to 1,640 s each on 16 vCPUs (AMD EPYC, Intel Xeon)."]}